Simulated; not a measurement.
{"formula": "Rb2PaU2S6", "space_group": "C2/m", "property": "effective masses", "method": {"name": "r²SCAN+rVV10 without spin–orbit coupling or phonons, as the bare bands' conductivity masses, averaged over each edge's carriers at 300 K", "program": "The DFT code and BoltzTraP2 26.3.1", "known_error": "We have no test on magnets or on bands as narrow as its holes', whose masses depend strongly on the functional, and whose real carriers often hop as small polarons."}, "notes": ["A carrier's mass is the harmonic mean over directions.", "The distance to the next band is the least at one k-point, among the states within 0.1 eV of the edge.", "A density-of-states mass is that of one band with both spins which would hold as many carriers.", "The moments are held in their order, which a real crystal may have lost at 300 K. Another order, even of nearly the same energy, can halve or double a heavy mass.", "Values are capped at 50 mₑ. A heavier mass is only rough, and the interpolation's noise can make it far too light.", "In reality an actinide's 5f bands are much changed by spin–orbit coupling and by correlation, which are left out, so the figures for any edge that is made of them are only a rough guide.", "Coordinates of k are in the reciprocal axes of the conventional cell.", "The remaining notes are on the crystal's structure and ground state.", "Few compounds of Pa have been made, so a missing competing phase is likelier than usual.", "A partly filled 5f shell has several states in r²SCAN, and a calculation can end in one that is up to 0.1 eV per atom above the lowest, with another gap and another ranking of the magnetic orders.", "The ground state's moments on protactinium and uranium are the spins alone, without the orbital moments that spin–orbit coupling brings. The real moments on protactinium and uranium, and their order, may be quite different, or they may vanish.", "r²SCAN puts the filled 5f levels of protactinium and uranium too high and the empty ones too low, so the real gap may be much wider than r²SCAN's.", "The ground state's two gaps alone don't show whether spin–orbit coupling has inverted the bands.", "With spin–orbit coupling a gap in r²SCAN+rVV10 is usually too narrow, unless the bands are inverted, so it needn't be nearer the real one than the gap without.", "r²SCAN+rVV10 can choose the wrong magnetic order, or give one to a crystal that really has none."], "caution": "Some of these results are doubtful; see the notes after them.", "values": {"electron_mass_mₑ": 0.8, "electron_masses_by_direction_mₑ": {"along b": 0.61, "at 7° from the normal to the bc plane": 0.73, "at 7° from c": 1.4}, "electron_density_of_states_mass_mₑ": 0.91, "effective_density_of_conduction_states_at_300_K_per_cm3": 2.2e+19, "conduction_bottom_at": "zone-boundary point k = (0, 1, 0)", "distance_to_the_next_conduction_band_of_its_spin_eV": 0.17, "distance_to_the_conduction_bottom_of_the_other_spin_eV": 0.47, "hole_mass_mₑ": 12, "hole_masses_by_direction_mₑ": {"along a": 8.4, "along b": 9.1, "normal to the ab plane": "over 50"}, "hole_density_of_states_mass_mₑ": 10, "effective_density_of_valence_states_at_300_K_per_cm3": 8.4e+20, "valence_top_at": "near k = (0.34, 1, −0.14)", "distance_to_the_next_valence_band_of_its_spin_eV": 0.0, "distance_to_the_valence_top_of_the_other_spin_eV": 2.68}, "structure": {"cell": {"a": 7.061, "b": 12.183, "c": 8.147, "beta": 106.77}, "sites": [["Rb", "4g", 0, 0.1682, 0], ["Pa", "2c", 0, 0, 0.5], ["U", "4h", 0, 0.3346, 0.5], ["S", "4i", 0.2599, 0, 0.3059], ["S", "8j", 0.2271, 0.1644, 0.6929]], "relaxed_in": "r²SCAN+rVV10", "starting_structure": "a calculated one from the Alexandria database"}, "ground_state": {"method": "r²SCAN+rVV10", "program": "dft", "energy_above_hull_meV_per_atom": 36, "magnetic_order": "ferromagnetic", "kind_of_order_is_decided_in_this_method": false}, "notes_on_the_results": {"notes": ["Spin–orbit coupling, which is left out, takes much of r²SCAN+rVV10's gap, so the real masses may be far from these, and even several times lighter.", "Holes, whose edge lies at a point near k = (0.34, 1, −0.14): 8.43 mₑ along a, 9.11 along b and 79 normal to the ab plane, with a harmonic mean of 12.4. Their density-of-states mass, that of one band with both spins which would hold as many carriers as all their valleys do, is 10.4 mₑ. At the edge's own wavevector, the next band of its spin lies 0.12 eV lower. Among the states within 0.1 eV of the edge, that vertical distance falls to zero. The other spin's edge lies about 2.68 eV lower.", "HSE06 puts the valence top at zone-boundary point k = (0, 1, 0), so the holes' masses may differ from these.", "The gap of these bands, 0.25 eV, is well under HSE06's, 0.87, so their edges may be other states than the real ones, or have other shapes.", "The remaining notes are on the crystal's structure and ground state.", "The magnetic order is undecided, since the lowest states are too close to rank with confidence.", "The gap depends on the order: in r²SCAN+rVV10 and on the same k-points, another state, with opposed spins and no net moment, has a gap that is 0.10 eV wider."]}, "run_times": {"this_property": ["r²SCAN+rVV10 single point with band energies, 7 runs (11 atoms, 108 k-points, spin-polarised): from 70 s (bands at 1 k-point) to 3.2 min (bands at 259 k-points) on 16 vCPUs (Intel Xeon), summing to 15 min.", "BoltzTraP2, band interpolation and Boltzmann transport (11 atoms, 11 bands, 629 irreducible k-points): 35 s on 4 vCPUs (AMD EPYC).", "Together these used 4.1 vCPU-hours."]}}